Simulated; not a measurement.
{"formula": "V3Ni12Ga", "space_group": "P4/mmm", "property": "altermagnetism and spin splitting", "method": {"name": "r²SCAN", "program": "dft", "known_error": "Its classing of a given order agreed with a second analysis for all 137 antiferromagnets in our tests, so it is as sure as the calculated order and structure."}, "notes": ["In the calculated order, spins are opposed in all of the V1–V1 pairs at 3.52 Å and in all of the V2–V2 pairs at 3.52 Å. An element's sites are numbered as they come in the structure. The real crystal's pattern can be another.", "The remaining notes are on the crystal's structure and ground state.", "r²SCAN can give a metal moments that are too large, or that the real one lacks, and can choose the wrong order."], "values": {"is_altermagnet": false, "largest_spin_moment_within_a_sphere_μB": 1.1}, "structure": {"cell": {"a": 3.524, "c": 14.108}, "sites": [["V", "1a", 0, 0, 0], ["V", "2g", 0, 0, 0.2523], ["Ni", "1c", 0.5, 0.5, 0], ["Ni", "1d", 0.5, 0.5, 0.5], ["Ni", "2h", 0.5, 0.5, 0.2491], ["Ni", "4i", 0, 0.5, 0.1257], ["Ni", "4i", 0, 0.5, 0.372], ["Ga", "1b", 0, 0, 0.5]], "relaxed_in": "r²SCAN", "starting_structure": "a calculated one from the Alexandria database"}, "ground_state": {"method": "r²SCAN", "program": "dft", "energy_above_hull_meV_per_atom": 34, "magnetic_order": "antiferromagnetic"}, "notes_on_the_results": {"notes": ["It isn't an altermagnet, since a translation takes one spin's atoms to the other's, which makes the two spins' bands the same at every k-point. None of the orders that were searched is one."]}}